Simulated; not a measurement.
{"formula": "La2MnCrO6", "space_group": "P-1", "property": "band gap and magnetic moments under pressure", "method": {"name": "r²SCAN+U (U = 1.7 eV on Mn and 1 eV on Cr), from cells of slightly less and more volume with the shape and atoms relaxed, at 0 K", "program": "dft", "known_error": "In our tests of r²SCAN on nine mostly stiff crystals without moments, the gap's dE/d ln V was on average 1.0 eV from the measured one and its dE/dP 7 meV per GPa, though a soft crystal's error per GPa can be many times that, and those tests say nothing of a magnet's slopes."}, "notes": ["The remaining notes are on the crystal's structure and ground state.", "In our tests on oxides, the gap in r²SCAN with a U missed measured ones by 0.5 eV on average, and was about as often too wide as too narrow.", "r²SCAN+U can choose the wrong magnetic order, or give one to a crystal that really has none."], "structure": {"cell": {"a": 5.601, "b": 5.612, "c": 7.663, "alpha": 89.51, "beta": 89.57, "gamma": 86.42}, "sites": [["La", "2i", 0.0038, 0.5322, 0.2506], ["La", "2i", 0.4914, 0.0295, 0.2496], ["Mn", "1a", 0, 0, 0], ["Mn", "1h", 0.5, 0.5, 0.5], ["Cr", "1b", 0, 0, 0.5], ["Cr", "1e", 0.5, 0.5, 0], ["O", "2i", 0.0746, 0.013, 0.7537], ["O", "2i", 0.2085, 0.2673, 0.4604], ["O", "2i", 0.2306, 0.2941, 0.0388], ["O", "2i", 0.2792, 0.7878, 0.0393], ["O", "2i", 0.2836, 0.7759, 0.4593], ["O", "2i", 0.4269, 0.5158, 0.7461]], "relaxed_in": "r²SCAN+U (U = 1.7 eV on Mn and 1 eV on Cr)", "starting_structure": "a calculated one from the Materials Project"}, "values": {"gap_slope_with_pressure_meV_per_GPa": -16.9, "gap_slope_with_log_volume_eV": 2.79, "least_direct_gap_slope_with_log_volume_eV": 2.33, "log_moment_slope_with_log_volume": 0.27, "hydrostatic_bulk_modulus_GPa": 165}, "ground_state": {"method": "r²SCAN+U", "program": "dft", "energy_above_hull_meV_per_atom": 20, "band_gap_eV": 1.07, "magnetic_order": "antiferromagnetic"}, "notes_on_the_results": {"notes": ["With 2% less and more volume (steps of 0.02 in ln V), and the shape and atoms relaxed, in the same magnetic order, the pressure changes by +3.45 and −3.15 GPa, which is a bulk modulus of 165 GPa. Each 1% of volume changes a by 0.23%, b by 0.48% and c by 0.30%, and the angles too.", "The r²SCAN+U gap changes by −58 meV when squeezed and by +53 meV when stretched, so dE/d ln V is 2.79 eV and dE/dP is −16.9 meV per GPa.", "The least direct gap changes by −50 meV when squeezed and by +44 meV when stretched, so its dE/d ln V is 2.33 eV and its dE/dP is −14.2 meV per GPa.", "The integral of the spin density's size, which is 0.71 μB per atom, changes by −0.54% when squeezed and by +0.55% when stretched, so d ln m/d ln V is 0.27."]}, "run_times": {"this_property": ["r²SCAN+U relaxation in a fixed cell, 11 runs (40 atoms, 90 k-points, spin-polarised): from 48 s (1 step) to 2.5 min (5 steps) on 16 vCPUs (AMD EPYC), summing to 21 min.", "r²SCAN+U single point with band energies, 3 runs (40 atoms, 90 k-points, spin-polarised): from 70 s to 94 s (both of those: bands at 50 k-points) on 16 vCPUs (AMD EPYC), summing to 4.1 min.", "Together these used 6.6 vCPU-hours."]}}